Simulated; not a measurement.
{"formula": "Pt4Ge2Bi3", "space_group": "C2/m", "property": "electric field gradients and quadrupole couplings", "method": {"name": "r²SCAN", "program": "dft", "known_error": "These runs use's own PAW data, which differ from the ground state's."}, "notes": ["Spin–orbit coupling is left out, which can move the gradients at and beside Pt and Bi. In our tests it moved some heavy elements' by next to nothing, and Bi's in Bi₂Se₃ by over half."], "caution": "Some of these results are doubtful; see the notes after them.", "values": {"sites": {"Pt1": {"Vzz_1e21_V_per_m2": -11.2, "asymmetry": 0.37}, "Pt2": {"Vzz_1e21_V_per_m2": 7.05, "asymmetry": 0.83}, "Ge": {"Vzz_1e21_V_per_m2": 14.8, "asymmetry": 0.27, "isotope": "73Ge", "quadrupole_coupling_size_MHz": 70.3, "highest_NQR_line_MHz": 11.7}, "Bi1": {"Vzz_1e21_V_per_m2": 14.6, "asymmetry": 0.08, "Vzz_axis": "towards a neighbouring Pt", "isotope": "209Bi", "quadrupole_coupling_size_MHz": 149, "highest_NQR_line_MHz": 24.9}, "Bi2": {"Vzz_1e21_V_per_m2": -10.4, "asymmetry": 0.3, "Vzz_axis": "at 52° to its shortest bond (to Pt)", "isotope": "209Bi", "quadrupole_coupling_size_MHz": 106, "highest_NQR_line_MHz": 17.5}}}, "structure": {"cell": {"a": 11.725, "b": 3.944, "c": 8.628, "beta": 106.07}, "sites": [["Pt", "4i", 0.0465, 0, 0.6692], ["Pt", "4i", 0.2942, 0, 0.8952], ["Ge", "4i", 0.3383, 0, 0.1968], ["Bi", "2a", 0, 0, 0], ["Bi", "4i", 0.3688, 0, 0.6124]], "relaxed_in": "r²SCAN", "starting_structure": "a calculated one from the Alexandria database"}, "ground_state": {"method": "r²SCAN", "program": "dft", "energy_above_hull_meV_per_atom": 111, "magnetic_order": "none"}, "notes_on_the_results": {"notes": ["The gradients are for atoms at rest. Vzz is the tensor's principal value of largest size. A coupling is the size of eQVzz/h, for the isotope's tabulated quadrupole moment Q (Stone, IAEA, INDC(NDS)-0833, 2021, and for Bi arXiv:2503.19488). A site's number counts its element's sites in the structure's order.", "By Löwdin's projections in the DFT code, Bi1's p orbital along the axis of Vzz holds 0.88 electrons, and the two across it 0.96 each on average; Bi2's p orbital along the axis of Vzz holds 1.02 electrons, and the two across it 1.01 each on average. These counts move charge from anions to cations, so they compare only between sites with like neighbours, and to about 0.03 electron. In our tests an imbalance of under 0.2 electron followed the gradient poorly.", "The gradient at Pt1 and Pt2 is what is left of large parts that cancel.", "At Pt1, Pt2 and Ge, a coarser mesh of k-points may change the gradient by up to a quarter, or by 0.04 × 10²¹ V/m² where it is small.", "We haven't compared a gradient at Pt1 and Pt2 with measurement, so the known error doesn't cover it.", "Where the asymmetry is near 1, Vzz's sign and axis say little."]}, "run_times": {"this_property": ["r²SCAN single point with electric field gradients (9 atoms, 2,304 k-points): 88 s on 16 vCPUs (Intel Xeon).", "r²SCAN single point with electric field gradients on a coarser k-mesh as a check (9 atoms, 1,152 k-points): 2.8 min on 4 vCPUs (Intel Xeon).", "r²SCAN single point (9 atoms, 540 k-points): 14 s on 16 vCPUs (AMD EPYC).", "Together these used 38 vCPU-minutes."]}}